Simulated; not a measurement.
{"material": "amorphous Sb₄₇Te₅₃", "nominal_atomic_percent": {"Sb": 47.0, "Te": 53.0}, "how_its_cells_were_made": "A learned potential (a NEP) cooled 6 melts of about 100 atoms (starting temperature 1200 K) at 2.1 to 6.3 K/ps, under 0.3 GPa, and another, PET-MAD, annealed them. VASP, in r²SCAN+rVV10 without spin, then relaxed each glass's atoms and volume at 0 K. The melts were cooled under a load, which was chosen to bring six trial glasses near their measured densities. So fast a quench leaves more disorder than a real glass has, and the composition may really crystallise or unmix.", "cell": "Number 2 of 6. One cell's values scatter about the glass's.", "atoms_in_the_cell": {"Sb": 48, "Te": 54}, "structure": {"method": "A learned potential's quench, last relaxed in r²SCAN+rVV10 by our DFT code.", "cubic_cell_side_angstrom": 15.327, "positions_angstrom": {"Sb": [[11.51, 8.18, 4.39], [1.05, 1.31, 11.27], [0.33, 8.38, 3.56], [14.04, 3.16, 11.11], [13.94, 8.33, 5.93], [8.16, 3.56, 4.94], [2.49, 8.88, 10.33], [7.74, 10.52, 8.74], [3.84, 6.89, 13.58], [10.46, 13.58, 8.5], [5.25, 11.62, 11.88], [6.38, 1.16, 10.99], [5.67, 5.0, 8.74], [3.26, 15.26, 4.74], [13.55, 13.04, 4.28], [2.46, 10.66, 3.9], [4.3, 2.1, 13.92], [5.25, 11.79, 7.0], [13.32, 2.21, 1.73], [9.09, 0.69, 2.04], [12.9, 1.53, 8.93], [1.23, 12.41, 11.72], [5.92, 5.51, 2.26], [3.3, 4.77, 5.02], [1.76, 9.8, 6.65], [13.85, 7.34, 1.57], [11.66, 1.46, 5.01], [12.83, 13.82, 12.1], [0.3, 4.84, 14.31], [2.89, 1.43, 8.86], [9.72, 11.0, 12.04], [8.04, 9.97, 2.07], [6.3, 13.73, 14.96], [12.98, 1.4, 13.12], [15.13, 2.44, 6.15], [2.66, 6.65, 2.93], [10.16, 6.29, 12.5], [4.44, 8.54, 4.2], [14.04, 7.39, 11.71], [7.96, 7.39, 14.07], [7.86, 1.73, 8.52], [4.57, 14.55, 9.78], [2.14, 14.1, 0.36], [11.46, 8.15, 8.4], [11.19, 2.73, 15.07], [1.11, 6.12, 6.27], [10.92, 12.41, 3.21], [8.34, 5.38, 0.71]], "Te": [[7.06, 11.1, 14.03], [1.78, 2.6, 4.04], [10.51, 10.59, 5.63], [9.13, 0.17, 4.87], [15.01, 9.55, 10.15], [8.41, 4.47, 9.07], [10.26, 6.62, 6.35], [3.1, 4.48, 15.13], [6.36, 2.62, 3.02], [2.17, 6.2, 11.4], [5.64, 8.62, 1.49], [6.13, 5.97, 12.32], [7.99, 12.79, 10.52], [14.77, 11.58, 2.1], [10.63, 3.62, 3.24], [8.84, 14.96, 13.73], [8.67, 3.33, 12.55], [15.01, 4.73, 1.81], [10.71, 0.46, 10.43], [14.66, 12.41, 13.8], [7.51, 13.64, 2.14], [0.39, 7.76, 14.83], [1.42, 15.04, 6.9], [7.28, 6.26, 4.61], [3.74, 7.82, 7.22], [12.67, 14.42, 6.94], [11.84, 11.61, 10.02], [3.93, 12.03, 0.87], [2.95, 10.12, 12.94], [15.01, 14.48, 10.07], [14.1, 4.99, 4.96], [3.17, 14.3, 12.66], [15.19, 1.54, 14.89], [11.87, 8.71, 13.0], [3.97, 0.83, 1.07], [12.02, 5.35, 14.49], [9.06, 8.2, 9.89], [5.94, 14.5, 7.19], [4.66, 12.44, 4.3], [9.77, 7.81, 1.4], [1.1, 14.41, 3.07], [13.76, 11.15, 6.43], [2.75, 11.81, 8.38], [5.85, 9.26, 10.42], [12.66, 5.95, 9.65], [10.61, 12.87, 14.09], [11.36, 3.2, 7.24], [7.05, 2.73, 14.71], [7.82, 10.0, 4.93], [11.75, 14.85, 1.55], [12.22, 10.53, 1.52], [0.94, 4.0, 8.22], [4.52, 3.32, 10.78], [5.64, 2.77, 6.95]]}}, "density": {"method": "The volume that VASP's r²SCAN+rVV10 gave after the learned potential's quench.", "known_error": "It was about 4% under the measured density in 32 chalcogenide glasses and films.", "g_per_cm3": 5.87}, "thermal_conductivity": {"method": "Calculated by the harmonic theory of Allen and Feldman, in r²SCAN+rVV10 without spin, by our plane-wave PAW DFT code. That relaxed the cell's atoms again at its volume, to 0.003 eV/Å, and found its force constants by perturbation theory, at 300 eV and Γ. They were interpolated to 4×4×4 wavevectors, with the long-ranged forces of the Born charges. A mode's diffusivity sums its couplings to the others by the heat flux, and we gave that sum's delta function a Gaussian's standard deviation of 0.25 meV, which is four spacings of the lower half of the modes. The modes have Bose–Einstein statistics, and the structure is frozen at every temperature. Anharmonicity, the long free paths of sound waves, any electrons' heat and a film's interfaces are left out.", "known_error": "It usually reads low, and it failed its check on changes. For about 35 chalcogenide glasses and films at room temperature, it gave a median of about 0.75 of the measured value, and 0.6 to 1.15 for eight in ten. Most bulk selenides read about 0.7, as did Ge₂Sb₂Te₅, the best-measured film, while one laboratory's films and two Te-rich glasses mostly read high. It followed the changes among bulk Ge–Ga–Se glasses, but among like tellurides it did worse than assuming none. Other temperatures are unchecked, and many such glasses soften or crystallise below 600 K.", "cautions": ["Some of these results are doubtful; see the notes after them."], "at_300_k_w_per_m_k": 0.154, "along_x_y_and_z_at_300_k_w_per_m_k": [0.158, 0.155, 0.149], "by_temperature_w_per_m_k": {"100 K": 0.144, "150 K": 0.15, "200 K": 0.152, "250 K": 0.153, "300 K": 0.154, "400 K": 0.155, "500 K": 0.155, "600 K": 0.155}, "notes_on_the_results": {"cautions": ["In this cell, some interpolated modes away from Γ are imaginary, and are left out."]}}, "dielectric_response": {"method": "Perturbation theory in r²SCAN+rVV10 by our DFT code, on one shifted k-point, with the ions' part from the harmonic modes at Γ. One soft mode can dominate that part in a cell.", "known_error": "These weren't checked against measurements, and defect levels in a quenched cell's gap can inflate them. In 99 chalcogenide cells the electronic constant was a median 6% above that of a method in VASP, and the static one 9%. In this cell, the program warned that the k-points may be too few for this response.", "electronic_dielectric_constant": 21.9, "static_dielectric_constant": 59.8, "mean_born_charges_e": {"Sb": 2.5, "Te": -2.22}}, "notes_on_the_results": {"remarks": ["6 of the 6 melts showed Bragg peaks at first, and ended amorphous only when cooled again, faster."]}, "run_times": ["r²SCAN+rVV10 relaxation, perturbation theory with a field and Allen–Feldman sums in our DFT code (102 atoms): 3,371 s on 16 vCPUs (AMD EPYC)."]}